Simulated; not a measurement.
{"formula": "Rb3Tl3PbO8", "space_group": "R-3m", "property": "spin–orbit splittings at the band edges", "method": {"name": "r²SCAN with spin–orbit coupling", "program": "dft", "known_error": "In our tests on 11 semiconductors with no atom heavier than tellurium, r²SCAN's split-off energies were typically 5% under the measured ones (in Carrier and Wei, arXiv:cond-mat/0403409), while its gaps are usually too narrow, and its spin splittings have had only one test against measurement (Sakano et al., arXiv:1205.3005)."}, "notes": ["The bands, and so the gap, were made self-consistent with spin–orbit coupling, with no atom moved.", "The crystal has an inversion, which with time reversal keeps every level twofold, so no band's spins are split.", "Coordinates of k are in the reciprocal axes of the conventional cell.", "The remaining notes are on the crystal's structure and ground state.", "The gap in r²SCAN is typically 20 to 30% too narrow, by our tests."], "structure": {"cell": {"a": 6.847, "c": 19.681}, "sites": [["Rb", "9d", 0.5, 0, 0.5], ["Tl", "9e", 0.5, 0, 0], ["Pb", "3a", 0, 0, 0], ["O", "6c", 0, 0, 0.2743], ["O", "18h", 0.1593, 0.8407, 0.0587]], "relaxed_in": "r²SCAN", "starting_structure": "a guess, made by putting other elements into another crystal's structure, and relaxing or resizing it with learned potentials"}, "values": {"r²SCAN_gap_without_the_coupling_eV": 1.33, "r²SCAN_gap_with_the_coupling_eV": 1.32, "valence_top_at": "zone-boundary point k = (0, 0, 1.5)", "conduction_bottom_at": "Γ", "valence_spin_splitting_meV": 0, "valence_spin_splitting_coefficient_α_eV_Å": 0, "conduction_spin_splitting_meV": 0, "conduction_spin_splitting_coefficient_α_eV_Å": 0}, "ground_state": {"method": "r²SCAN", "program": "dft", "energy_above_hull_meV_per_atom": 1, "magnetic_order": "none"}, "notes_on_the_results": {"notes": ["Without the coupling, the valence edge at the zone-boundary point k = (0, 0, 1.5) has three levels within 28 meV. With it, the second pair of levels there lies 11 meV lower than the first, and the third 73 meV lower. The closest fit to one threefold level has a split-off energy of 64 meV. That doesn't count as a value, since without the coupling another level lies only 77 meV beyond them, and may be among those pairs.", "Without the coupling, the conduction edge isn't a threefold level that lies clear of the other bands, so it gets no split-off energy."]}, "run_times": {"this_property": ["r²SCAN+SOC single point with band energies (15 atoms, 50 k-points, with a search for the band edges over many further k-points): 15 s on 16 vCPUs (Intel Xeon)."]}}